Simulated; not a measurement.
{"formula": "FeSn", "space_group": "C2/m", "property": "plasma frequency and Fermi velocity", "method": {"name": "r²SCAN", "program": "The DFT code and BoltzTraP2 26.3.1", "known_error": "In our tests on 28 metals, its plasma frequencies missed the measured ones by 13% in the median and were mostly too high, most of all in the magnets Fe and FeSn, at 1.7 and 2.6 times the measured."}, "notes": ["BoltzTraP2 interpolated the bands from 3128 irreducible k-points. The sums over the Fermi surface are at 300 K, without spin–orbit coupling. The plasma frequency is Drude's, unscreened. All electrons are taken to have one mean free path λ, which isn't calculated. Correlations that make electrons heavier are left out.", "These are the figures of the magnetic order that is given, and can change much with that order.", "The remaining notes are on the crystal's structure and ground state.", "r²SCAN puts the magnetic metals Cr, Fe and Co too low in energy beside many of their compounds, so one that has been made can seem unstable, most of all where that element is among its competing phases. r²SCAN puts grey tin, the reference for Sn, about 0.1 eV per atom too far below white tin, the metal (against the real difference in Mehl et al., arXiv:2010.07168). So a metal's formation energy can be about 0.1 eV too high for each Sn atom, as our fit to measured intermetallics also finds, with a wide scatter. That changes its energy above the hull only where elemental Sn is a competing phase.", "r²SCAN can give a metal moments that are too large, or that the real one lacks, and can choose the wrong order."], "caution": "The crystal's structure or ground state is in some doubt; see the notes after the results.", "structure": {"cell": {"a": 12.689, "b": 4.39, "c": 5.307, "beta": 104.91}, "sites": [["Fe", "2a", 0, 0, 0], ["Fe", "2c", 0, 0, 0.5], ["Fe", "4i", 0.2024, 0, 0.3752], ["Sn", "4i", 0.186, 0, 0.8535], ["Sn", "4i", 0.4294, 0, 0.7029]], "relaxed_in": "r²SCAN", "starting_structure": "a guess, made by putting other elements into another crystal's structure, and relaxing or resizing it with learned potentials"}, "values": {"plasma_frequency_eV": 4.62, "rms_fermi_velocity_1e5_m_per_s": 5.5, "resistivity_times_mean_free_path_1e-16_ohm_m2": 14.9, "lowest_plasma_frequency_eV": 3.74, "highest_plasma_frequency_eV": 5.34, "resistivity_times_mean_free_path_along_best_axis_1e-16_ohm_m2": 11.3, "resistivity_times_mean_free_path_along_worst_axis_1e-16_ohm_m2": 24.8, "spin_polarisation_of_current_percent": 59}, "measured": ["Measured on FeSn (P6/mmm): plasma energy 2.38 eV (along c, by optical reflectivity, on a single crystal).", "Measured on FeSn (P6/mmm): plasma energy 1.62 eV (in the basal plane, by optical reflectivity, on a single crystal)."], "ground_state": {"method": "r²SCAN", "program": "dft", "energy_above_hull_meV_per_atom": 139, "magnetic_order": "ferromagnetic"}, "notes_on_the_results": {"notes": ["The plasma frequency is 5.34 eV along b, 4.63 at 7° from the normal to the ab plane and 3.74 at 7° from a, with a root mean square of 4.62.", "The resistivity times λ is 11.3 × 10⁻¹⁶ Ω m² along b, 13.8 at 6° from c and 24.8 at 6° from the normal to the bc plane, with a harmonic mean of 14.9.", "The mean plasma frequency is 4.11 eV for the majority spin and 2.10 eV for the minority spin, which add in squares. In these sums the two spins have 0.17 and 0.31 states per eV and atom, with root-mean-square velocities of 8.19 and 3.12 × 10⁵ m/s. With one relaxation time, the current's spin polarisation is 59%, in favour of the majority spin.", "The remaining notes are on the crystal's structure and ground state.", "Another structure of this formula, a measured one (COD 1523159) in space group P6/mmm, lies 71 meV per atom below the crystal."]}, "run_times": {"this_property": ["r²SCAN single point with band energies, 12 runs (8 atoms, 768 k-points, spin-polarised): from 23 s (bands at 164 k-points) to 57 s (bands at 625 k-points) on 16 vCPUs (AMD EPYC), summing to 8.1 min.", "BoltzTraP2, band interpolation and Boltzmann transport, 4 runs (8 atoms, 12 bands): from 24 s (164 irreducible k-points) to 81 s (3,128 irreducible k-points) on 4 vCPUs (AMD EPYC), summing to 2.6 min.", "Together these used 2.3 vCPU-hours."]}}